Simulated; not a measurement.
{"material": "amorphous Si₀.₉Zr₀.₁O₁.₂₂N₀.₅₂ on GaN", "family": "amorphous insulators on GaN and silicon carbide", "design": {"channel": "GaN", "host": "Si", "guest": "Zr", "share": 0.1, "nitrogen": 0.3}, "what": "one periodic stack of amorphous Si₀.₉Zr₀.₁O₁.₂₂N₀.₅₂ and GaN(0001), with two interfaces", "formula": "Ga120Zr5H18N146O62Si41", "method": "Quenched from the melt with the learned potential PET-MAD, and partly relaxed in r²SCAN with the channel's inner planes held. The barriers use this stack's line-up, HSE06 edges for the channel, and dielectric-dependent PBE0 edges for the vibrating glass. The channel is two mirrored halves, whose backs are capped with hydrogen and face each other across a gap.", "check_against_measurements": {"summary": "Barriers for holes were compared with 18 photoemission values from three groups, mostly of simple oxides on GaN. A change of insulator within one group's values was 0.63 eV off, against 1.03 eV for predicting no change, but among the metal oxides alone it was hardly better than predicting no change. Barriers for electrons failed the same check (1.6 eV off, no better than no change), and oxynitrides, the interface's own dipole and the other properties are unchecked.", "properties": {"barrier for holes": {"bar": "missed, with an error in a change of 0.63 eV, where 0.5 was allowed and predicting no change gives 1.03", "least_change_taken_as_resolved": "0.65 eV"}}, "failed": {"barrier for electrons": "an error in a change of 1.63 eV, against a bar of 0.50 and 1.60 for predicting no change"}}, "known_limit": "Against 12 measured cases on GaN and SiC, ten of this method's conduction edges were within about 0.8 eV, as often high as low. MgO's was about 3 eV too low, and that of an oxide of Al and Ti 1.5 eV too high. So a change in the barrier for electrons between insulators was no better than predicting none.", "caveats": ["By our own rule, a cell is partly crystallised if its cations' strongest Bragg peak is over half a perfect crystal's. Glassy ones have 0.15 to 0.4 of it, and some lie between.", "The hybrid's gaps of these glasses can miss those of real films by about 2 eV either way. Silica's is 9.9 eV against a measured 8.9 (Afanas'ev and Stesmans, 2000), and MgO's barriers on GaN are 2.3 eV for holes and 0.1 for electrons, against a measured 1.2 and 2.8 (Supardan and colleagues, 2019)."], "against_photoemission": "This very pair wasn't compared. In the check's SiO₂ on GaN, the barrier for holes is within 0.1 eV of the median of 2 series of measurements (whose values span 1.2 eV). Nitrogen moves the valence edge, and this design may miss by another amount.", "quench_ps": 13.8, "partly_crystallised": false, "strongest_bragg_peak_of_the_cations": 0.206, "barriers_ev": {"electrons": null, "holes": null}, "r2scan_gap_at_one_k_point_ev": 0.118, "largest_force_left_ev_angstrom": 0.116, "structure_from_learned_potential": {"lattice_angstrom": [[9.567, 5.524, 0.0], [-9.567, 5.524, 0.0], [0.0, 0.0, 47.493]], "sites_fractional": [["Ga", 0.99, 0.4932, 0.5847], ["Ga", 0.1589, 0.8284, 0.5863], ["Ga", 0.9949, 0.998, 0.5871], ["Ga", 0.1631, 0.3245, 0.5922], ["Ga", 0.3276, 0.6709, 0.5914], ["Ga", 0.34, 0.1664, 0.5949], ["Ga", 0.4905, 0.5047, 0.594], ["Ga", 0.6685, 0.8327, 0.588], ["Ga", 0.5034, 0.9976, 0.5959], ["Ga", 0.6439, 0.3191, 0.589], ["Ga", 0.8315, 0.664, 0.5889], ["Ga", 0.8268, 0.1627, 0.5849], ["N", 0.156, 0.661, 0.5763], ["N", 0.3329, 0.9945, 0.5805], ["N", 0.1694, 0.162, 0.5776], ["N", 0.3229, 0.5007, 0.5791], ["N", 0.4992, 0.833, 0.578], ["N", 0.4878, 0.3405, 0.577], ["N", 0.6626, 0.6602, 0.5775], ["N", 0.8321, 0.9977, 0.574], ["N", 0.6559, 0.1601, 0.5759], ["N", 0.8195, 0.4872, 0.5777], ["N", 0.9971, 0.8332, 0.575], ["N", 0.0007, 0.3319, 0.5771], ["Ga", 0.1671, 0.6665, 0.5347], ["Ga", 0.3358, 0.0018, 0.5371], ["Ga", 0.1686, 0.1666, 0.5365], ["Ga", 0.3326, 0.4999, 0.5371], ["Ga", 0.5001, 0.8346, 0.5366], ["Ga", 0.497, 0.3348, 0.5363], ["Ga", 0.6648, 0.6645, 0.5361], ["Ga", 0.8332, 0.9988, 0.534], ["Ga", 0.6637, 0.1652, 0.5354], ["Ga", 0.83, 0.4979, 0.5353], ["Ga", 0.9995, 0.8338, 0.5344], ["Ga", 0.0017, 0.3326, 0.5351], ["N", 0.0, 0.5, 0.5226], ["N", 0.1667, 0.8333, 0.5226], ["N", 0.0, 0.0, 0.5226], ["N", 0.1667, 0.3333, 0.5226], ["N", 0.3333, 0.6667, 0.5226], ["N", 0.3333, 0.1667, 0.5226], ["N", 0.5, 0.5, 0.5226], ["N", 0.6667, 0.8333, 0.5226], ["N", 0.5, 0.0, 0.5226], ["N", 0.6667, 0.3333, 0.5226], ["N", 0.8333, 0.6667, 0.5226], ["N", 0.8333, 0.1667, 0.5226], ["Ga", 0.0, 0.5, 0.4814], ["Ga", 0.1667, 0.8333, 0.4814], ["Ga", 0.0, 0.0, 0.4814], ["Ga", 0.1667, 0.3333, 0.4814], ["Ga", 0.3333, 0.6667, 0.4814], ["Ga", 0.3333, 0.1667, 0.4814], ["Ga", 0.5, 0.5, 0.4814], ["Ga", 0.6667, 0.8333, 0.4814], ["Ga", 0.5, 0.0, 0.4814], ["Ga", 0.6667, 0.3333, 0.4814], ["Ga", 0.8333, 0.6667, 0.4814], ["Ga", 0.8333, 0.1667, 0.4814], ["N", 0.1667, 0.6667, 0.4679], ["N", 0.3333, 1.0, 0.4679], ["N", 0.1667, 0.1667, 0.4679], ["N", 0.3333, 0.5, 0.4679], ["N", 0.5, 0.8333, 0.4679], ["N", 0.5, 0.3333, 0.4679], ["N", 0.6667, 0.6667, 0.4679], ["N", 0.8333, 1.0, 0.4679], ["N", 0.6667, 0.1667, 0.4679], ["N", 0.8333, 0.5, 0.4679], ["N", 0.0, 0.8333, 0.4679], ["N", 1.0, 0.3333, 0.4679], ["Ga", 0.1667, 0.6667, 0.4267], ["Ga", 0.3333, 1.0, 0.4267], ["Ga", 0.1667, 0.1667, 0.4267], ["Ga", 0.3333, 0.5, 0.4267], ["Ga", 0.5, 0.8333, 0.4267], ["Ga", 0.5, 0.3333, 0.4267], ["Ga", 0.6667, 0.6667, 0.4267], ["Ga", 0.8333, 1.0, 0.4267], ["Ga", 0.6667, 0.1667, 0.4267], ["Ga", 0.8333, 0.5, 0.4267], ["Ga", 0.0, 0.8333, 0.4267], ["Ga", 1.0, 0.3333, 0.4267], ["N", 0.0, 0.5, 0.4132], ["N", 0.1667, 0.8333, 0.4132], ["N", 0.0, 0.0, 0.4132], ["N", 0.1667, 0.3333, 0.4132], ["N", 0.3333, 0.6667, 0.4132], ["N", 0.3333, 0.1667, 0.4132], ["N", 0.5, 0.5, 0.4132], ["N", 0.6667, 0.8333, 0.4132], ["N", 0.5, 0.0, 0.4132], ["N", 0.6667, 0.3333, 0.4132], ["N", 0.8333, 0.6667, 0.4132], ["N", 0.8333, 0.1667, 0.4132], ["Ga", 0.0, 0.5, 0.372], ["Ga", 0.1667, 0.8333, 0.372], ["Ga", 0.0, 0.0, 0.372], ["Ga", 0.1667, 0.3333, 0.372], ["Ga", 0.3333, 0.6667, 0.372], ["Ga", 0.3333, 0.1667, 0.372], ["Ga", 0.5, 0.5, 0.372], ["Ga", 0.6667, 0.8333, 0.372], ["Ga", 0.5, 0.0, 0.372], ["Ga", 0.6667, 0.3333, 0.372], ["Ga", 0.8333, 0.6667, 0.372], ["Ga", 0.8333, 0.1667, 0.372], ["N", 0.1667, 0.6667, 0.3586], ["N", 0.3333, 1.0, 0.3586], ["N", 0.1667, 0.1667, 0.3586], ["N", 0.3333, 0.5, 0.3586], ["N", 0.5, 0.8333, 0.3586], ["N", 0.5, 0.3333, 0.3586], ["N", 0.6667, 0.6667, 0.3586], ["N", 0.8333, 1.0, 0.3586], ["N", 0.6667, 0.1667, 0.3586], ["N", 0.8333, 0.5, 0.3586], ["N", 0.0, 0.8333, 0.3586], ["N", 1.0, 0.3333, 0.3586], ["H", 0.3333, 1.0, 0.3371], ["H", 0.1667, 0.1667, 0.3371], ["H", 0.3333, 0.5, 0.3371], ["H", 0.5, 0.8333, 0.3371], ["H", 0.6667, 0.6667, 0.3371], ["H", 0.6667, 0.1667, 0.3371], ["H", 0.8333, 0.5, 0.3371], ["H", 0.0, 0.8333, 0.3371], ["H", 1.0, 0.3333, 0.3371], ["Ga", 0.0131, 0.5082, 0.997], ["Ga", 0.1618, 0.8312, 0.9993], ["Ga", 0.012, 0.0065, 0.9988], ["Ga", 0.1728, 0.3403, 0.0067], ["Ga", 0.3528, 0.6781, 0.9984], ["Ga", 0.3427, 0.1761, 0.0026], ["Ga", 0.5094, 0.5071, 0.0029], ["Ga", 0.6849, 0.8434, 0.9971], ["Ga", 0.5115, 0.0094, 0.9992], ["Ga", 0.6784, 0.3462, 0.9988], ["Ga", 0.8483, 0.678, 0.0035], ["Ga", 0.836, 0.1673, 0.0038], ["N", 0.1823, 0.6728, 0.0124], ["N", 0.337, 0.0013, 0.0105], ["N", 0.1756, 0.1754, 0.0146], ["N", 0.3404, 0.5063, 0.014], ["N", 0.5177, 0.8479, 0.0125], ["N", 0.5098, 0.3403, 0.0148], ["N", 0.6763, 0.6734, 0.0135], ["N", 0.8483, 0.0053, 0.0146], ["N", 0.6696, 0.177, 0.0139], ["N", 0.8465, 0.5089, 0.0132], ["N", 0.007, 0.844, 0.0156], ["N", 0.0042, 0.3386, 0.0133], ["Ga", 0.1688, 0.6671, 0.0537], ["Ga", 0.3335, 0.9988, 0.0541], ["Ga", 0.1665, 0.1658, 0.0558], ["Ga", 0.3352, 0.5024, 0.0557], ["Ga", 0.5032, 0.8357, 0.054], ["Ga", 0.5021, 0.3343, 0.0554], ["Ga", 0.6685, 0.6688, 0.055], ["Ga", 0.8351, 0.999, 0.0549], ["Ga", 0.6658, 0.1679, 0.055], ["Ga", 0.8349, 0.5004, 0.0546], ["Ga", 0.001, 0.8352, 0.0558], ["Ga", 0.9992, 0.3346, 0.0554], ["N", 0.0, 0.5, 0.0682], ["N", 0.1667, 0.8333, 0.0682], ["N", 0.0, 0.0, 0.0682], ["N", 0.1667, 0.3333, 0.0682], ["N", 0.3333, 0.6667, 0.0682], ["N", 0.3333, 0.1667, 0.0682], ["N", 0.5, 0.5, 0.0682], ["N", 0.6667, 0.8333, 0.0682], ["N", 0.5, 0.0, 0.0682], ["N", 0.6667, 0.3333, 0.0682], ["N", 0.8333, 0.6667, 0.0682], ["N", 0.8333, 0.1667, 0.0682], ["Ga", 0.0, 0.5, 0.1094], ["Ga", 0.1667, 0.8333, 0.1094], ["Ga", 0.0, 0.0, 0.1094], ["Ga", 0.1667, 0.3333, 0.1094], ["Ga", 0.3333, 0.6667, 0.1094], ["Ga", 0.3333, 0.1667, 0.1094], ["Ga", 0.5, 0.5, 0.1094], ["Ga", 0.6667, 0.8333, 0.1094], ["Ga", 0.5, 0.0, 0.1094], ["Ga", 0.6667, 0.3333, 0.1094], ["Ga", 0.8333, 0.6667, 0.1094], ["Ga", 0.8333, 0.1667, 0.1094], ["N", 0.1667, 0.6667, 0.1229], ["N", 0.3333, 1.0, 0.1229], ["N", 0.1667, 0.1667, 0.1229], ["N", 0.3333, 0.5, 0.1229], ["N", 0.5, 0.8333, 0.1229], ["N", 0.5, 0.3333, 0.1229], ["N", 0.6667, 0.6667, 0.1229], ["N", 0.8333, 1.0, 0.1229], ["N", 0.6667, 0.1667, 0.1229], ["N", 0.8333, 0.5, 0.1229], ["N", 0.0, 0.8333, 0.1229], ["N", 1.0, 0.3333, 0.1229], ["Ga", 0.1667, 0.6667, 0.1641], ["Ga", 0.3333, 1.0, 0.1641], ["Ga", 0.1667, 0.1667, 0.1641], ["Ga", 0.3333, 0.5, 0.1641], ["Ga", 0.5, 0.8333, 0.1641], ["Ga", 0.5, 0.3333, 0.1641], ["Ga", 0.6667, 0.6667, 0.1641], ["Ga", 0.8333, 1.0, 0.1641], ["Ga", 0.6667, 0.1667, 0.1641], ["Ga", 0.8333, 0.5, 0.1641], ["Ga", 0.0, 0.8333, 0.1641], ["Ga", 1.0, 0.3333, 0.1641], ["N", 0.0, 0.5, 0.1775], ["N", 0.1667, 0.8333, 0.1775], ["N", 0.0, 0.0, 0.1775], ["N", 0.1667, 0.3333, 0.1775], ["N", 0.3333, 0.6667, 0.1775], ["N", 0.3333, 0.1667, 0.1775], ["N", 0.5, 0.5, 0.1775], ["N", 0.6667, 0.8333, 0.1775], ["N", 0.5, 0.0, 0.1775], ["N", 0.6667, 0.3333, 0.1775], ["N", 0.8333, 0.6667, 0.1775], ["N", 0.8333, 0.1667, 0.1775], ["Ga", 0.0, 0.5, 0.2187], ["Ga", 0.1667, 0.8333, 0.2187], ["Ga", 0.0, 0.0, 0.2187], ["Ga", 0.1667, 0.3333, 0.2187], ["Ga", 0.3333, 0.6667, 0.2187], ["Ga", 0.3333, 0.1667, 0.2187], ["Ga", 0.5, 0.5, 0.2187], ["Ga", 0.6667, 0.8333, 0.2187], ["Ga", 0.5, 0.0, 0.2187], ["Ga", 0.6667, 0.3333, 0.2187], ["Ga", 0.8333, 0.6667, 0.2187], ["Ga", 0.8333, 0.1667, 0.2187], ["N", 0.1667, 0.6667, 0.2322], ["N", 0.3333, 1.0, 0.2322], ["N", 0.1667, 0.1667, 0.2322], ["N", 0.3333, 0.5, 0.2322], ["N", 0.5, 0.8333, 0.2322], ["N", 0.5, 0.3333, 0.2322], ["N", 0.6667, 0.6667, 0.2322], ["N", 0.8333, 1.0, 0.2322], ["N", 0.6667, 0.1667, 0.2322], ["N", 0.8333, 0.5, 0.2322], ["N", 0.0, 0.8333, 0.2322], ["N", 1.0, 0.3333, 0.2322], ["H", 0.3333, 1.0, 0.2537], ["H", 0.1667, 0.1667, 0.2537], ["H", 0.3333, 0.5, 0.2537], ["H", 0.5, 0.8333, 0.2537], ["H", 0.6667, 0.6667, 0.2537], ["H", 0.6667, 0.1667, 0.2537], ["H", 0.8333, 0.5, 0.2537], ["H", 0.0, 0.8333, 0.2537], ["H", 1.0, 0.3333, 0.2537], ["O", 0.3014, 0.7369, 0.6253], ["Si", 0.5733, 0.5635, 0.803], ["Si", 0.1269, 0.1263, 0.6429], ["O", 0.137, 0.3354, 0.7408], ["N", 0.7692, 0.4115, 0.8904], ["O", 0.5123, 0.5532, 0.6885], ["O", 0.4866, 0.7389, 0.6619], ["O", 0.2083, 0.1903, 0.9204], ["O", 0.7039, 0.8335, 0.625], ["O", 0.938, 0.5845, 0.8516], ["O", 0.7867, 0.5092, 0.662], ["N", 0.4883, 0.3585, 0.9143], ["O", 0.15, 0.2289, 0.826], ["O", 0.4541, 0.6916, 0.9663], ["O", 0.8728, 0.8863, 0.9109], ["N", 0.5207, 0.6918, 0.7979], ["Si", 0.2675, 0.3399, 0.8054], ["N", 0.2889, 0.3344, 0.8726], ["O", 0.5203, 0.014, 0.9529], ["Si", 0.7104, 0.0864, 0.6476], ["Zr", 0.7995, 0.2314, 0.8776], ["N", 0.6164, 0.406, 0.7256], ["O", 0.934, 0.0862, 0.7705], ["Si", 0.2428, 0.8221, 0.7839], ["O", 0.5137, 0.494, 0.9633], ["Si", 0.2804, 0.8158, 0.8461], ["Si", 0.1018, 0.4502, 0.678], ["O", 0.9385, 0.8647, 0.7418], ["O", 0.2684, 0.7675, 0.9442], ["O", 0.3032, 0.8135, 0.678], ["O", 0.4617, 0.5217, 0.6319], ["Si", 0.4984, 0.4124, 0.703], ["O", 0.2615, 0.1056, 0.6356], ["Si", 0.5781, 0.69, 0.7598], ["O", 0.1757, 0.7252, 0.8707], ["O", 0.7422, 0.2812, 0.8377], ["Si", 0.7235, 0.498, 0.7563], ["Si", 0.1473, 0.7266, 0.6932], ["O", 0.3939, 0.7672, 0.8409], ["N", 0.5281, 0.9846, 0.6395], ["Si", 0.853, 0.9528, 0.7462], ["O", 0.5234, 0.2228, 0.6192], ["O", 0.3751, 0.2181, 0.9629], ["N", 0.397, 0.5663, 0.753], ["Si", 0.44, 0.4416, 0.8547], ["N", 0.02, 0.5072, 0.958], ["Si", 0.5324, 0.0808, 0.7782], ["N", 0.0906, 0.5542, 0.7047], ["Si", 0.6923, 0.0765, 0.9413], ["O", 0.0743, 0.0942, 0.6753], ["O", 0.9812, 0.9903, 0.6279], ["O", 0.4951, 0.1161, 0.8103], ["Si", 0.3445, 0.6083, 0.7843], ["N", 0.319, 0.4755, 0.9262], ["O", 0.0258, 0.2894, 0.6863], ["O", 0.5256, 0.1379, 0.6976], ["N", 0.9176, 0.336, 0.7535], ["Si", 0.94, 0.4651, 0.7274], ["O", 0.2334, 0.4677, 0.8008], ["Si", 0.299, 0.3873, 0.7467], ["O", 0.1315, 0.8125, 0.7187], ["N", 0.6721, 0.3703, 0.9592], ["Si", 0.0935, 0.6729, 0.9439], ["O", 0.7824, 0.8734, 0.8588], ["Si", 0.3208, 0.3484, 0.9085], ["Si", 0.4908, 0.0163, 0.8759], ["O", 0.6046, 0.6883, 0.924], ["O", 0.984, 0.8088, 0.8731], ["O", 0.9246, 0.6867, 0.6217], ["Si", 0.3767, 0.9199, 0.9314], ["O", 0.2125, 0.8222, 0.8167], ["O", 0.1463, 0.2678, 0.6294], ["Si", 0.6336, 0.259, 0.7189], ["O", 0.8382, 0.7809, 0.6643], ["O", 0.0435, 0.7245, 0.669], ["N", 0.6829, 0.8419, 0.7467], ["N", 0.9091, 0.0886, 0.7218], ["Si", 0.5904, 0.3295, 0.8907], ["O", 0.703, 0.6165, 0.8243], ["Si", 0.0105, 0.7689, 0.7429], ["Zr", 0.8435, 0.4298, 0.9313], ["Si", 0.4306, 0.5719, 0.6617], ["O", 0.7776, 0.8433, 0.9642], ["N", 0.701, 0.1195, 0.7925], ["O", 0.8141, 0.1435, 0.6217], ["Si", 0.4604, 0.5919, 0.9419], ["O", 0.7868, 0.219, 0.9236], ["O", 0.6875, 0.9523, 0.923], ["Si", 0.7395, 0.8405, 0.9309], ["N", 0.8071, 0.349, 0.7047], ["Si", 0.9206, 0.9109, 0.8776], ["O", 0.4379, 0.9009, 0.9021], ["O", 0.3843, 0.9486, 0.7694], ["Si", 0.6372, 0.1257, 0.8251], ["N", 0.4334, 0.4206, 0.8187], ["O", 0.5629, 0.3969, 0.8612], ["O", 0.9816, 0.4426, 0.6553], ["Si", 0.7676, 0.2785, 0.7736], ["O", 0.7731, 0.0956, 0.9696], ["N", 0.8033, 0.0226, 0.6672], ["Si", 0.4042, 0.8164, 0.6518], ["O", 0.0547, 0.7598, 0.9672], ["N", 0.5582, 0.1682, 0.8906], ["O", 0.2592, 0.5048, 0.6672], ["Si", 0.5224, 0.3599, 0.9489], ["Si", 0.0182, 0.685, 0.8793], ["O", 0.2634, 0.6903, 0.7774], ["O", 0.4761, 0.3203, 0.6744], ["Si", 0.8263, 0.3885, 0.6699], ["Si", 0.111, 0.2266, 0.8603], ["O", 0.35, 0.3396, 0.7194], ["Zr", 0.4639, 0.1549, 0.6587], ["O", 0.7093, 0.2345, 0.6566], ["N", 0.6214, 0.02, 0.8535], ["N", 0.6398, 0.5792, 0.7695], ["Si", 0.9497, 0.1219, 0.6884], ["O", 0.5058, 0.607, 0.8616], ["O", 0.2877, 0.2916, 0.7742], ["N", 0.7505, 0.4174, 0.786], ["O", 0.108, 0.0302, 0.9655], ["N", 0.9995, 0.6366, 0.9138], ["Si", 0.9773, 0.2166, 0.7479], ["Si", 0.2317, 0.1001, 0.9434], ["Zr", 0.5865, 0.7914, 0.8434], ["O", 0.3545, 0.975, 0.8573], ["N", 0.6207, 0.1894, 0.7509], ["O", 0.2891, 0.0021, 0.9307], ["O", 0.0511, 0.0642, 0.8703], ["N", 0.8952, 0.5885, 0.7403], ["Si", 0.8945, 0.6747, 0.655], ["Si", 0.8247, 0.9024, 0.6475], ["O", 0.1034, 0.8092, 0.771], ["Zr", 0.7609, 0.4752, 0.835], ["N", 0.9862, 0.2661, 0.8688]]}, "structure_after_r2scan": {"lattice_angstrom": [[9.567, 5.524, 0.0], [-9.567, 5.524, 0.0], [0.0, 0.0, 47.493]], "sites_fractional": [["Ga", 0.9884, 0.492, 0.5862], ["Ga", 0.1572, 0.826, 0.5878], ["Ga", 0.9927, 0.9957, 0.5876], ["Ga", 0.1615, 0.322, 0.5929], ["Ga", 0.3253, 0.6695, 0.5918], ["Ga", 0.3382, 0.1636, 0.5956], ["Ga", 0.4881, 0.5026, 0.5945], ["Ga", 0.6662, 0.8307, 0.5885], ["Ga", 0.5012, 0.9964, 0.5968], ["Ga", 0.6406, 0.316, 0.5898], ["Ga", 0.8291, 0.6618, 0.5892], ["Ga", 0.8249, 0.1612, 0.5858], ["N", 0.1539, 0.6594, 0.5764], ["N", 0.3308, 0.9924, 0.5805], ["N", 0.1671, 0.1598, 0.5777], ["N", 0.3207, 0.499, 0.5792], ["N", 0.4973, 0.8314, 0.5782], ["N", 0.4855, 0.3389, 0.5771], ["N", 0.6605, 0.6583, 0.5775], ["N", 0.8304, 0.9964, 0.5743], ["N", 0.6543, 0.1584, 0.5761], ["N", 0.8176, 0.4849, 0.5778], ["N", 0.9957, 0.8311, 0.5754], ["N", 0.9988, 0.3304, 0.5775], ["Ga", 0.1666, 0.6663, 0.5351], ["Ga", 0.3353, 0.0013, 0.5376], ["Ga", 0.1685, 0.1665, 0.5368], ["Ga", 0.3321, 0.4998, 0.5375], ["Ga", 0.4999, 0.8347, 0.537], ["Ga", 0.4967, 0.3348, 0.5367], ["Ga", 0.6645, 0.6643, 0.5364], ["Ga", 0.833, 0.9988, 0.5344], ["Ga", 0.6634, 0.1649, 0.5357], ["Ga", 0.8298, 0.4974, 0.5358], ["Ga", 0.9998, 0.8338, 0.5349], ["Ga", 0.0016, 0.3327, 0.5357], ["N", 0.0, 0.5, 0.5226], ["N", 0.1667, 0.8333, 0.5226], ["N", 0.0, 0.0, 0.5226], ["N", 0.1667, 0.3333, 0.5226], ["N", 0.3333, 0.6667, 0.5226], ["N", 0.3333, 0.1667, 0.5226], ["N", 0.5, 0.5, 0.5226], ["N", 0.6667, 0.8333, 0.5226], ["N", 0.5, 0.0, 0.5226], ["N", 0.6667, 0.3333, 0.5226], ["N", 0.8333, 0.6667, 0.5226], ["N", 0.8333, 0.1667, 0.5226], ["Ga", 0.0, 0.5, 0.4814], ["Ga", 0.1667, 0.8333, 0.4814], ["Ga", 0.0, 0.0, 0.4814], ["Ga", 0.1667, 0.3333, 0.4814], ["Ga", 0.3333, 0.6667, 0.4814], ["Ga", 0.3333, 0.1667, 0.4814], ["Ga", 0.5, 0.5, 0.4814], ["Ga", 0.6667, 0.8333, 0.4814], ["Ga", 0.5, 0.0, 0.4814], ["Ga", 0.6667, 0.3333, 0.4814], ["Ga", 0.8333, 0.6667, 0.4814], ["Ga", 0.8333, 0.1667, 0.4814], ["N", 0.1667, 0.6667, 0.4679], ["N", 0.3333, 1.0, 0.4679], ["N", 0.1667, 0.1667, 0.4679], ["N", 0.3333, 0.5, 0.4679], ["N", 0.5, 0.8333, 0.4679], ["N", 0.5, 0.3333, 0.4679], ["N", 0.6667, 0.6667, 0.4679], ["N", 0.8333, 1.0, 0.4679], ["N", 0.6667, 0.1667, 0.4679], ["N", 0.8333, 0.5, 0.4679], ["N", 0.0, 0.8333, 0.4679], ["N", 1.0, 0.3333, 0.4679], ["Ga", 0.1667, 0.6667, 0.4267], ["Ga", 0.3333, 1.0, 0.4267], ["Ga", 0.1667, 0.1667, 0.4267], ["Ga", 0.3333, 0.5, 0.4267], ["Ga", 0.5, 0.8333, 0.4267], ["Ga", 0.5, 0.3333, 0.4267], ["Ga", 0.6667, 0.6667, 0.4267], ["Ga", 0.8333, 1.0, 0.4267], ["Ga", 0.6667, 0.1667, 0.4267], ["Ga", 0.8333, 0.5, 0.4267], ["Ga", 0.0, 0.8333, 0.4267], ["Ga", 1.0, 0.3333, 0.4267], ["N", 0.0, 0.5, 0.4132], ["N", 0.1667, 0.8333, 0.4132], ["N", 0.0, 0.0, 0.4132], ["N", 0.1667, 0.3333, 0.4132], ["N", 0.3333, 0.6667, 0.4132], ["N", 0.3333, 0.1667, 0.4132], ["N", 0.5, 0.5, 0.4132], ["N", 0.6667, 0.8333, 0.4132], ["N", 0.5, 0.0, 0.4132], ["N", 0.6667, 0.3333, 0.4132], ["N", 0.8333, 0.6667, 0.4132], ["N", 0.8333, 0.1667, 0.4132], ["Ga", 0.0, 0.5, 0.372], ["Ga", 0.1667, 0.8333, 0.372], ["Ga", 0.0, 0.0, 0.372], ["Ga", 0.1667, 0.3333, 0.372], ["Ga", 0.3333, 0.6667, 0.372], ["Ga", 0.3333, 0.1667, 0.372], ["Ga", 0.5, 0.5, 0.372], ["Ga", 0.6667, 0.8333, 0.372], ["Ga", 0.5, 0.0, 0.372], ["Ga", 0.6667, 0.3333, 0.372], ["Ga", 0.8333, 0.6667, 0.372], ["Ga", 0.8333, 0.1667, 0.372], ["N", 0.1667, 0.6667, 0.3586], ["N", 0.3333, 1.0, 0.3586], ["N", 0.1667, 0.1667, 0.3586], ["N", 0.3333, 0.5, 0.3586], ["N", 0.5, 0.8333, 0.3586], ["N", 0.5, 0.3333, 0.3586], ["N", 0.6667, 0.6667, 0.3586], ["N", 0.8333, 1.0, 0.3586], ["N", 0.6667, 0.1667, 0.3586], ["N", 0.8333, 0.5, 0.3586], ["N", 0.0, 0.8333, 0.3586], ["N", 1.0, 0.3333, 0.3586], ["H", 0.3333, 1.0, 0.3371], ["H", 0.1667, 0.1667, 0.3371], ["H", 0.3333, 0.5, 0.3371], ["H", 0.5, 0.8333, 0.3371], ["H", 0.6667, 0.6667, 0.3371], ["H", 0.6667, 0.1667, 0.3371], ["H", 0.8333, 0.5, 0.3371], ["H", 0.0, 0.8333, 0.3371], ["H", 1.0, 0.3333, 0.3371], ["Ga", 0.0063, 0.5015, 0.9972], ["Ga", 0.1566, 0.8272, 0.9991], ["Ga", 0.0115, 0.0039, 0.9998], ["Ga", 0.1717, 0.339, 0.0058], ["Ga", 0.3485, 0.6751, 0.9981], ["Ga", 0.3399, 0.1716, 0.0024], ["Ga", 0.5088, 0.5066, 0.0024], ["Ga", 0.6829, 0.8414, 0.9966], ["Ga", 0.5125, 0.0064, 0.9983], ["Ga", 0.6744, 0.3452, 0.999], ["Ga", 0.8561, 0.6792, 0.9989], ["Ga", 0.8299, 0.1617, 0.0029], ["N", 0.1778, 0.6695, 0.0122], ["N", 0.3355, 0.9976, 0.0104], ["N", 0.1749, 0.1747, 0.0145], ["N", 0.3391, 0.5051, 0.014], ["N", 0.5144, 0.8432, 0.0124], ["N", 0.5054, 0.3378, 0.0147], ["N", 0.6786, 0.6713, 0.0126], ["N", 0.8469, 0.0036, 0.0143], ["N", 0.6673, 0.1764, 0.0142], ["N", 0.8429, 0.5068, 0.0132], ["N", 0.0064, 0.8428, 0.0163], ["N", 0.0004, 0.3321, 0.013], ["Ga", 0.1684, 0.6669, 0.0534], ["Ga", 0.3333, 0.9979, 0.0535], ["Ga", 0.1666, 0.166, 0.0556], ["Ga", 0.3352, 0.5023, 0.0554], ["Ga", 0.5028, 0.8353, 0.0536], ["Ga", 0.5018, 0.3343, 0.0551], ["Ga", 0.6703, 0.669, 0.0538], ["Ga", 0.8348, 0.9989, 0.0546], ["Ga", 0.6653, 0.168, 0.0548], ["Ga", 0.8344, 0.5014, 0.0539], ["Ga", 0.9999, 0.8338, 0.0557], ["Ga", 0.9985, 0.3338, 0.055], ["N", 0.0, 0.5, 0.0682], ["N", 0.1667, 0.8333, 0.0682], ["N", 0.0, 0.0, 0.0682], ["N", 0.1667, 0.3333, 0.0682], ["N", 0.3333, 0.6667, 0.0682], ["N", 0.3333, 0.1667, 0.0682], ["N", 0.5, 0.5, 0.0682], ["N", 0.6667, 0.8333, 0.0682], ["N", 0.5, 0.0, 0.0682], ["N", 0.6667, 0.3333, 0.0682], ["N", 0.8333, 0.6667, 0.0682], ["N", 0.8333, 0.1667, 0.0682], ["Ga", 0.0, 0.5, 0.1094], ["Ga", 0.1667, 0.8333, 0.1094], ["Ga", 0.0, 0.0, 0.1094], ["Ga", 0.1667, 0.3333, 0.1094], ["Ga", 0.3333, 0.6667, 0.1094], ["Ga", 0.3333, 0.1667, 0.1094], ["Ga", 0.5, 0.5, 0.1094], ["Ga", 0.6667, 0.8333, 0.1094], ["Ga", 0.5, 0.0, 0.1094], ["Ga", 0.6667, 0.3333, 0.1094], ["Ga", 0.8333, 0.6667, 0.1094], ["Ga", 0.8333, 0.1667, 0.1094], ["N", 0.1667, 0.6667, 0.1229], ["N", 0.3333, 1.0, 0.1229], ["N", 0.1667, 0.1667, 0.1229], ["N", 0.3333, 0.5, 0.1229], ["N", 0.5, 0.8333, 0.1229], ["N", 0.5, 0.3333, 0.1229], ["N", 0.6667, 0.6667, 0.1229], ["N", 0.8333, 1.0, 0.1229], ["N", 0.6667, 0.1667, 0.1229], ["N", 0.8333, 0.5, 0.1229], ["N", 0.0, 0.8333, 0.1229], ["N", 1.0, 0.3333, 0.1229], ["Ga", 0.1667, 0.6667, 0.1641], ["Ga", 0.3333, 1.0, 0.1641], ["Ga", 0.1667, 0.1667, 0.1641], ["Ga", 0.3333, 0.5, 0.1641], ["Ga", 0.5, 0.8333, 0.1641], ["Ga", 0.5, 0.3333, 0.1641], ["Ga", 0.6667, 0.6667, 0.1641], ["Ga", 0.8333, 1.0, 0.1641], ["Ga", 0.6667, 0.1667, 0.1641], ["Ga", 0.8333, 0.5, 0.1641], ["Ga", 0.0, 0.8333, 0.1641], ["Ga", 1.0, 0.3333, 0.1641], ["N", 0.0, 0.5, 0.1775], ["N", 0.1667, 0.8333, 0.1775], ["N", 0.0, 0.0, 0.1775], ["N", 0.1667, 0.3333, 0.1775], ["N", 0.3333, 0.6667, 0.1775], ["N", 0.3333, 0.1667, 0.1775], ["N", 0.5, 0.5, 0.1775], ["N", 0.6667, 0.8333, 0.1775], ["N", 0.5, 0.0, 0.1775], ["N", 0.6667, 0.3333, 0.1775], ["N", 0.8333, 0.6667, 0.1775], ["N", 0.8333, 0.1667, 0.1775], ["Ga", 0.0, 0.5, 0.2187], ["Ga", 0.1667, 0.8333, 0.2187], ["Ga", 0.0, 0.0, 0.2187], ["Ga", 0.1667, 0.3333, 0.2187], ["Ga", 0.3333, 0.6667, 0.2187], ["Ga", 0.3333, 0.1667, 0.2187], ["Ga", 0.5, 0.5, 0.2187], ["Ga", 0.6667, 0.8333, 0.2187], ["Ga", 0.5, 0.0, 0.2187], ["Ga", 0.6667, 0.3333, 0.2187], ["Ga", 0.8333, 0.6667, 0.2187], ["Ga", 0.8333, 0.1667, 0.2187], ["N", 0.1667, 0.6667, 0.2322], ["N", 0.3333, 1.0, 0.2322], ["N", 0.1667, 0.1667, 0.2322], ["N", 0.3333, 0.5, 0.2322], ["N", 0.5, 0.8333, 0.2322], ["N", 0.5, 0.3333, 0.2322], ["N", 0.6667, 0.6667, 0.2322], ["N", 0.8333, 1.0, 0.2322], ["N", 0.6667, 0.1667, 0.2322], ["N", 0.8333, 0.5, 0.2322], ["N", 0.0, 0.8333, 0.2322], ["N", 1.0, 0.3333, 0.2322], ["H", 0.3333, 1.0, 0.2537], ["H", 0.1667, 0.1667, 0.2537], ["H", 0.3333, 0.5, 0.2537], ["H", 0.5, 0.8333, 0.2537], ["H", 0.6667, 0.6667, 0.2537], ["H", 0.6667, 0.1667, 0.2537], ["H", 0.8333, 0.5, 0.2537], ["H", 0.0, 0.8333, 0.2537], ["H", 1.0, 0.3333, 0.2537], ["O", 0.2947, 0.7352, 0.6254], ["Si", 0.5589, 0.5439, 0.8038], ["Si", 0.1206, 0.1199, 0.6434], ["O", 0.1229, 0.3227, 0.7413], ["N", 0.7528, 0.3915, 0.8913], ["O", 0.5039, 0.5441, 0.6887], ["O", 0.4775, 0.7301, 0.6619], ["O", 0.1886, 0.1832, 0.9222], ["O", 0.6999, 0.8241, 0.6252], ["O", 0.9257, 0.558, 0.8523], ["O", 0.7802, 0.5023, 0.6624], ["N", 0.4724, 0.342, 0.9143], ["O", 0.1349, 0.2085, 0.8258], ["O", 0.4407, 0.6837, 0.9652], ["O", 0.8605, 0.8773, 0.9109], ["N", 0.5052, 0.6725, 0.7994], ["Si", 0.2532, 0.32, 0.8053], ["N", 0.2719, 0.3134, 0.8727], ["O", 0.4991, 0.0024, 0.9525], ["Si", 0.704, 0.0795, 0.6484], ["Zr", 0.785, 0.2084, 0.8782], ["N", 0.6029, 0.3924, 0.7263], ["O", 0.9193, 0.073, 0.7712], ["Si", 0.2291, 0.8069, 0.785], ["O", 0.5006, 0.4841, 0.963], ["Si", 0.2636, 0.8037, 0.8472], ["Si", 0.0925, 0.4404, 0.679], ["O", 0.9246, 0.851, 0.743], ["O", 0.2424, 0.7691, 0.9485], ["O", 0.2951, 0.8049, 0.6787], ["O", 0.4525, 0.5142, 0.6321], ["Si", 0.4873, 0.4024, 0.7037], ["O", 0.2537, 0.0977, 0.6353], ["Si", 0.5653, 0.6769, 0.761], ["O", 0.1586, 0.7168, 0.8721], ["O", 0.7248, 0.2597, 0.8391], ["Si", 0.7108, 0.4846, 0.7575], ["Si", 0.1384, 0.7166, 0.6941], ["O", 0.3739, 0.7499, 0.8423], ["N", 0.5221, 0.9771, 0.64], ["Si", 0.839, 0.9388, 0.7472], ["O", 0.5179, 0.2168, 0.6192], ["O", 0.3655, 0.208, 0.9628], ["N", 0.3834, 0.5533, 0.7538], ["Si", 0.4245, 0.4169, 0.8547], ["N", 0.0084, 0.4948, 0.9586], ["Si", 0.5185, 0.064, 0.7786], ["N", 0.0801, 0.5439, 0.7055], ["Si", 0.6699, 0.0589, 0.9414], ["O", 0.0675, 0.0857, 0.6755], ["O", 0.9754, 0.9847, 0.6281], ["O", 0.4778, 0.0941, 0.8111], ["Si", 0.33, 0.591, 0.7855], ["N", 0.3057, 0.4653, 0.9259], ["O", 0.0182, 0.2794, 0.6871], ["O", 0.5166, 0.1273, 0.6976], ["N", 0.9038, 0.3215, 0.7541], ["Si", 0.9282, 0.4526, 0.7286], ["O", 0.2194, 0.4483, 0.8013], ["Si", 0.2852, 0.3752, 0.747], ["O", 0.1168, 0.8016, 0.7189], ["N", 0.6614, 0.3624, 0.9595], ["Si", 0.0684, 0.6583, 0.9451], ["O", 0.7602, 0.854, 0.8594], ["Si", 0.3052, 0.3364, 0.9084], ["Si", 0.4745, 0.9966, 0.8774], ["O", 0.5934, 0.6749, 0.9238], ["O", 0.9491, 0.7772, 0.8726], ["O", 0.9192, 0.6797, 0.622], ["Si", 0.3555, 0.9092, 0.9314], ["O", 0.1975, 0.8114, 0.8177], ["O", 0.1408, 0.2616, 0.6297], ["Si", 0.6222, 0.247, 0.7196], ["O", 0.835, 0.7749, 0.6646], ["O", 0.0395, 0.7159, 0.6687], ["N", 0.6686, 0.8299, 0.748], ["N", 0.899, 0.0749, 0.7224], ["Si", 0.5734, 0.3049, 0.8914], ["O", 0.6879, 0.5937, 0.8253], ["Si", 0.9965, 0.7553, 0.7437], ["Zr", 0.8295, 0.4139, 0.9311], ["Si", 0.4212, 0.5629, 0.6623], ["O", 0.7693, 0.833, 0.9637], ["N", 0.6861, 0.1042, 0.7932], ["O", 0.8065, 0.1381, 0.6223], ["Si", 0.4472, 0.5815, 0.9413], ["O", 0.7801, 0.2031, 0.926], ["O", 0.6678, 0.9355, 0.9235], ["Si", 0.7265, 0.828, 0.9306], ["N", 0.7963, 0.3388, 0.7054], ["Si", 0.9003, 0.8907, 0.877], ["O", 0.412, 0.8752, 0.9031], ["O", 0.3708, 0.9306, 0.7699], ["Si", 0.6202, 0.1051, 0.8258], ["N", 0.4189, 0.398, 0.8188], ["O", 0.5443, 0.3676, 0.8613], ["O", 0.9722, 0.4318, 0.656], ["Si", 0.753, 0.2619, 0.7742], ["O", 0.7275, 0.0604, 0.9723], ["N", 0.7973, 0.0149, 0.6674], ["Si", 0.3961, 0.8096, 0.6526], ["O", 0.0145, 0.7321, 0.97], ["N", 0.5448, 0.1438, 0.8944], ["O", 0.2497, 0.4965, 0.6674], ["Si", 0.5113, 0.3506, 0.9486], ["Si", 0.9975, 0.6646, 0.8795], ["O", 0.2482, 0.6732, 0.7799], ["O", 0.4651, 0.3099, 0.675], ["Si", 0.8176, 0.3804, 0.6709], ["Si", 0.096, 0.2032, 0.8599], ["O", 0.3369, 0.3313, 0.7191], ["Zr", 0.4577, 0.1475, 0.6595], ["O", 0.7008, 0.2271, 0.657], ["N", 0.6042, 0.001, 0.8546], ["N", 0.6279, 0.5664, 0.7705], ["Si", 0.9426, 0.1123, 0.6893], ["O", 0.4888, 0.5824, 0.8618], ["O", 0.2741, 0.2756, 0.7737], ["N", 0.7353, 0.4, 0.7867], ["O", 0.105, 0.0141, 0.9668], ["N", 0.9813, 0.6225, 0.9145], ["Si", 0.964, 0.2029, 0.7486], ["Si", 0.2206, 0.092, 0.9433], ["Zr", 0.5638, 0.7687, 0.8442], ["O", 0.3407, 0.9631, 0.8586], ["N", 0.6068, 0.1733, 0.7513], ["O", 0.2734, 0.9957, 0.9283], ["O", 0.0356, 0.0399, 0.8695], ["N", 0.8823, 0.5752, 0.7411], ["Si", 0.8896, 0.6673, 0.6554], ["Si", 0.8192, 0.8949, 0.648], ["O", 0.0902, 0.7924, 0.7715], ["Zr", 0.7474, 0.4544, 0.8351], ["N", 0.9693, 0.2401, 0.8695]]}, "definitions": "The barrier for holes is the channel's valence edge less the insulator's, and that for electrons is the insulator's conduction edge less the channel's. By our own rule, the glass's valence edge passes over one filled level for every 20 anions, which in oxides usually puts it 0.2 to 0.7 eV under the highest, and with nitrogen can put it further. Its conduction edge passes over up to as many empty levels that are spread over fewer than ten atoms.", "notes_on_the_results": {"why_null": "Most of this design's stacks have no gap, so charge can cross their interfaces and pin the line-up. The mean barriers are left null, as are those of each stack with no gap."}, "run_times": ["r²SCAN and HSE06 on the channel's crystal (4 atoms): 11 s on 16 vCPUs (Intel Xeon).", "melt, quench and vibrations of the glass with PET-MAD, 6 runs (115 atoms): 2,120 to 2,953 s each on 4 vCPUs (AMD EPYC).", "r²SCAN relaxation of the glass in the DFT code, 5 runs (115 atoms): 186 to 619 s each on 16 vCPUs (Intel Xeon).", "levels of the glass in the DFT code, once with HSE06 and twice with dielectric-dependent PBE0, 5 runs (115 atoms): 243 to 343 s each on 16 vCPUs (Intel Xeon).", "r²SCAN relaxation of the glass in the DFT code, with no result: 742 s on 16 vCPUs (Intel Xeon).", "melt and quench of the insulator on the channel with PET-MAD, 10 runs (302 atoms): 1,487 to 3,063 s each on 16 vCPUs (AMD EPYC).", "r²SCAN relaxation of the stack in the DFT code, 10 runs (392 atoms): 412 to 1,457 s each on 16 vCPUs (Intel Xeon)."]}